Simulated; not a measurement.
{"formula": "GeAs2", "space_group": "Pbam", "property": "Seebeck coefficient against doping and temperature", "of": {"carriers": "electrons"}, "method": {"name": "Boltzmann equation at a constant relaxation time, on r²SCAN's bands with spin–orbit coupling and without rVV10", "program": "The DFT code and BoltzTraP2 26.3.1", "known_error": "In our tests on 18 doped crystals with gaps under 1 eV in r²SCAN, it missed 76 measured coefficients by 24 μV/K in the median, and nine in ten by under 100. Our checks add no k-points between the lines that a note describes, so a value can occasionally be off by several times what they show, above all where many bands cross near an edge, as in a supercell."}, "notes": ["Each mass is that of one parabolic band with as many electrons and the same conductivity or Seebeck coefficient. Those are of the electrons alone, and count the undoped crystal's own among them.", "The values without an axis are for grains of all orientations side by side.", "While one sign of carrier conducts, the coefficient depends on how the relaxation time changes with energy, and not on its length. The second set of values has scattering in proportion to the density of states, which in doped crystals missed measurements by more, nearly always falling short, and sometimes had the wrong sign.", "Doping only moves the Fermi level in the static crystal's bands, which is crude at 10²¹ per cm³. Phonon drag and polarons are left out, and whether the crystal can be so doped or so heated isn't calculated."], "caution": "Some of these results are doubtful; see the notes after them.", "structure": {"cell": {"a": 10.318, "b": 14.992, "c": 3.724}, "sites": [["Ge", "4g", 0.0835, 0.141, 0], ["Ge", "4h", 0.1993, 0.7672, 0.5], ["As", "4g", 0.1528, 0.2957, 0], ["As", "4g", 0.226, 0.5423, 0], ["As", "4h", 0.0576, 0.8985, 0.5], ["As", "4h", 0.1029, 0.6132, 0.5]], "relaxed_in": "r²SCAN+rVV10", "starting_structure": "a calculated one from the Materials Project"}, "values": {"net_doping_per_cm3": [1e+18, 1e+19, 1e+20, 1e+21], "seebeck_coefficient_microvolt_per_K": {"300 K": [-378, -204, -109, -44], "600 K": [-547, -356, -198, -85], "900 K": [-600, -446, -264, -119]}, "seebeck_coefficient_with_scattering_by_density_of_states_microvolt_per_K": {"300 K": [-292, -110, -15, -7], "600 K": [-410, -218, -64, -12], "900 K": [-480, -302, -126, -30]}, "seebeck_coefficient_by_axis_microvolt_per_K": {"a": {"300 K": [-348, -171, -90, -46], "600 K": [-508, -319, -175, -91], "900 K": [-518, -423, -250, -125]}, "b": {"300 K": [-388, -216, -120, -42], "600 K": [-564, -372, -210, -75], "900 K": [-603, -452, -266, -102]}, "c": {"300 K": [-385, -210, -109, -45], "600 K": [-550, -358, -198, -88], "900 K": [-618, -449, -267, -124]}}, "conductivity_over_relaxation_time_1e18_per_ohm_m_s": {"300 K": [0.13, 1.3, 9.8, 59], "600 K": [0.098, 0.96, 8.3, 54], "900 K": [0.08, 0.73, 6.8, 49]}, "conductivity_over_relaxation_time_by_axis_1e18_per_ohm_m_s": {"a": {"300 K": [0.082, 0.71, 3.9, 19], "600 K": [0.045, 0.43, 3.2, 18], "900 K": [0.033, 0.29, 2.5, 17]}, "b": {"300 K": [0.081, 0.78, 7.0, 50], "600 K": [0.068, 0.67, 6.2, 43], "900 K": [0.059, 0.54, 5.1, 37]}, "c": {"300 K": [0.24, 2.3, 19, 110], "600 K": [0.18, 1.8, 16, 100], "900 K": [0.15, 1.4, 13, 93]}}, "undoped_seebeck_coefficient_microvolt_per_K": {"600 K": -423, "900 K": -295}, "undoped_seebeck_coefficient_with_scattering_by_density_of_states_microvolt_per_K": {"600 K": -690, "900 K": -421}, "undoped_seebeck_coefficient_by_axis_microvolt_per_K": {"a": {"600 K": 89, "900 K": 68}, "b": {"600 K": -403, "900 K": -272}, "c": {"600 K": -657, "900 K": -440}}, "undoped_conductivity_over_relaxation_time_1e18_per_ohm_m_s": {"600 K": 0.0006, "900 K": 0.027}, "undoped_conductivity_over_relaxation_time_by_axis_1e18_per_ohm_m_s": {"a": {"600 K": 0.00042, "900 K": 0.017}, "b": {"600 K": 0.00042, "900 K": 0.02}, "c": {"600 K": 0.00096, "900 K": 0.045}}, "undoped_carriers_of_each_sign_per_cm3": {"600 K": 4400000000000000.0, "900 K": 2.6e+17}, "fermi_level_above_the_conduction_band_bottom_eV": {"300 K": [-0.04, 0.03, 0.14, 0.32], "600 K": [-0.17, -0.05, 0.09, 0.3], "900 K": [-0.34, -0.16, 0.03, 0.27]}, "conductivity_mass_in_electron_masses": {"300 K": [0.21, 0.22, 0.29, 0.48], "600 K": [0.29, 0.29, 0.34, 0.52], "900 K": [0.38, 0.39, 0.41, 0.58]}, "seebeck_mass_in_electron_masses": {"300 K": [0.41, 0.46, 0.86, 1.5], "600 K": [0.76, 0.79, 1.0, 1.5], "900 K": [1.1, 1.1, 1.2, 1.5]}, "highest_power_factor_over_relaxation_time_1e10_W_per_m_K2_s": {"300 K": 15, "600 K": 43, "900 K": 72}, "doping_at_that_power_factor_per_cm3": {"300 K": 4e+20, "600 K": 5e+20, "900 K": 6e+20}, "seebeck_coefficient_at_that_power_factor_microvolt_per_K": {"300 K": -68, "600 K": -119, "900 K": -145}, "with_a_coefficient_of_at_least_100_microvolt_per_K": {"highest_power_factor_over_relaxation_time_1e10_W_per_m_K2_s": {"300 K": 12}, "doping_at_that_power_factor_per_cm3": {"300 K": 1e+20}, "seebeck_coefficient_at_that_power_factor_microvolt_per_K": {"300 K": -100}}, "gap_of_these_bands_eV": 0.96}, "ground_state": {"method": "r²SCAN+rVV10", "program": "dft", "energy_above_hull_meV_per_atom": 0, "magnetic_order": "none"}, "notes_on_the_results": {"notes": ["The undoped crystal's own electrons and holes change the coefficient by 10 μV/K or more up to 10¹⁸ per cm³ at 900 K, and the second set's often at heavier doping and lower temperature too. Those values hang on the gap, and on giving electrons and holes the same relaxation time. r²SCAN usually makes a gap too narrow. HSE06 gives these bands a gap of 1.24 eV.", "The bands have a gap of 0.96 eV, against a gap of 0.97 eV without spin–orbit coupling.", "The sums count the calculated bands' states within 1.2 eV of the band edges, with BoltzTraP2's limit on the Fermi function's argument (fd._FD_XMAX) set to 60. For the second set, our script finds the mean squared velocity at each energy in bins of 0.005 meV, on up to eight randomly shifted k-meshes.", "BoltzTraP2 interpolated the bands from 1,092 k-points that symmetry leaves distinct, and misses further points near the edges by about 1 meV. The crystal's lattice planes lie up to 15.0 Å apart, so each k-point near a band edge was put on a line of 16 across the zone, at right angles to those planes. As a check, the sums were repeated with lines of half as many, and with a Fourier series that is smoother from one line to the next, each time with other random shifts. That changes the given tables of Seebeck coefficients and conductivities by 4% or less, with a coefficient's size taken as at least 86 μV/K and at most 500.", "The undoped values hang on the gap, and the coefficient above all on the assumption that electrons and holes have the same relaxation time. At 600 K they hold only for a perfect crystal, since a real one's defects can outnumber so few carriers. At 300 K so few carriers cross the gap that they aren't given.", "The highest power factor is sought among the dopings of 10¹⁷ to 10²¹ per cm³ that give the coefficient the carriers' own sign, and leave the Fermi level within 0.5 eV of the gap. At 300 K its coefficient is under 100 μV/K in size, so the carriers' own conduction of heat would leave a poor thermoelectric.", "The remaining notes are on the crystal's structure and ground state.", "At its size, the gap in r²SCAN+rVV10 is typically 20 to 40% too narrow, by our tests, and can be under half the real one."]}, "run_times": {"this_property": ["r²SCAN single point (24 atoms, 20 k-points): 20 s on 4 vCPUs (AMD EPYC).", "r²SCAN single point (24 atoms, 72 k-points): 12 s on 16 vCPUs (AMD EPYC).", "r²SCAN single point with band energies, 2 runs (24 atoms, 20 k-points): 14 s (bands at 15 k-points) and 22 s (bands at 43 k-points) on 16 vCPUs (AMD EPYC).", "r²SCAN single point with band energies, 2 runs (24 atoms, 20 k-points, bands at 7 k-points): 23 to 24 s each on 4 vCPUs (AMD EPYC).", "r²SCAN+SOC single point with band energies, 5 runs (24 atoms, 20 k-points): from 80 s (bands at 22 k-points) to 5.6 min (bands at 107 k-points) on 16 vCPUs, summing to 15 min.", "r²SCAN+SOC single point with band energies, 7 runs (24 atoms, 20 k-points, bands at 106 k-points): 2.6 to 12 min each on 16 vCPUs (Intel Xeon), summing to 39 min.", "BoltzTraP2, band interpolation and Boltzmann transport, 3 runs (24 atoms, 19 bands): from 17 s to 27 s (both of those: 1,092 irreducible k-points) on 4 vCPUs (AMD EPYC), summing to 63 s.", "Together these used 15 vCPU-hours."]}}